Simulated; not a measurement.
{"formula": "NiCoSe4", "space_group": "C2/m", "property": "plasma frequency and Fermi velocity", "method": {"name": "r²SCAN+rVV10", "program": "The DFT code and BoltzTraP2 26.3.1", "known_error": "In our tests on 28 metals, its plasma frequencies missed the measured ones by 13% in the median and were mostly too high, most of all in the magnets Fe and FeSn, at 1.7 and 2.6 times the measured."}, "notes": ["BoltzTraP2 interpolated the bands from 516 irreducible k-points. The sums over the Fermi surface are at 300 K, without spin–orbit coupling. The plasma frequency is Drude's, unscreened. All electrons are taken to have one mean free path λ, which isn't calculated. Correlations that make electrons heavier are left out."], "values": {"plasma_frequency_eV": 3.8, "rms_fermi_velocity_1e5_m_per_s": 5.39, "resistivity_times_mean_free_path_1e-16_ohm_m2": 19.9, "lowest_plasma_frequency_eV": 2.96, "highest_plasma_frequency_eV": 4.25, "resistivity_times_mean_free_path_along_best_axis_1e-16_ohm_m2": 15.8, "resistivity_times_mean_free_path_along_worst_axis_1e-16_ohm_m2": 31.7}, "structure": {"cell": {"a": 11.712, "b": 3.52, "c": 6.1, "beta": 121.41}, "sites": [["Ni", "2a", 0, 0, 0], ["Co", "2d", 0, 0.5, 0.5], ["Se", "4i", 0.1214, 0, 0.4581], ["Se", "4i", 0.3791, 0, 0.0492]], "relaxed_in": "r²SCAN+rVV10", "starting_structure": "a calculated one from the Alexandria database"}, "ground_state": {"method": "r²SCAN+rVV10", "program": "dft", "energy_above_hull_meV_per_atom": 14, "magnetic_order": "none"}, "notes_on_the_results": {"notes": ["The plasma frequency is 4.25 eV along b, 4.06 at 7° from c and 2.96 at 7° from the normal to the bc plane, with a root mean square of 3.80. On their own k-mesh, these sums have 0.34 states per eV and atom at the Fermi level.", "The resistivity times λ is 15.8 × 10⁻¹⁶ Ω m² along b, 17.9 at 4° from c and 31.7 at 4° from the normal to the bc plane, with a harmonic mean of 19.9."]}, "run_times": {"this_property": ["r²SCAN+rVV10 single point with band energies, 3 runs (6 atoms, 480 k-points): from 8 s (bands at 218 k-points) to 13 s (bands at 320 k-points) on 16 vCPUs (AMD EPYC), summing to 32 s.", "BoltzTraP2, band interpolation and Boltzmann transport, 2 runs (6 atoms, 6 bands): 8 s (218 irreducible k-points) and 8 s (516 irreducible k-points) on 4 vCPUs (AMD EPYC).", "Together these used 9.6 vCPU-minutes."]}}